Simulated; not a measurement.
{"formula": "TbBi2O4Br", "space_group": "P4/mmm", "property": "point defect", "of": {"defect": "Br vacancy"}, "method": {"name": "DD-RSH-CAM supercell at one k-point, with the atoms held where r²SCAN left them after a search in PBEsol, and corrected for its size", "program": "VASP 6.6.1, with our DFT code for the band gap and the permittivities, and pydefect 0.10.1 for the correction", "known_error": "Seven anion vacancies' levels were 0.2 eV from measured ones on average."}, "notes": ["Charges from +1 to −1 were calculated, in a supercell of 64 atoms whose images lie 11.0 Å apart. There, at one mean-value k-point, away from Γ, VASP relaxed five defect structures with PBEsol, and then, with r²SCAN, the best at each charge that the defect held. A relaxation stops, often at its first step in the second functional, once it is predicted to gain under 4 meV more in the first or 8 meV in the second, and that gain is counted. One that runs out of steps may have up to 50 meV left. The size correction (after Kumagai and Oba) uses a static permittivity of 16 to 28 by axis.", "The remaining notes are on the crystal's structure and ground state.", "Tb is calculated as trivalent, with its 4f electrons held in the core, so their moment and levels are left out. Its PAW file is pslibrary's, regenerated with an added f projector that was set by agreement with VASP.", "Tb's filled 4f level can really lie above the anions' bands, and narrow the gap greatly.", "The gap in r²SCAN is typically 20 to 30% too narrow, by our tests.", "With spin–orbit coupling a gap in r²SCAN is usually too narrow, so it needn't be nearer the real one than the gap without.", "The ground state's values with spin–orbit coupling are our DFT code's without it, plus the changes that VASP finds in r²SCAN, since our DFT code can't add it with our PAW files that hold 4f electrons in the core."], "caution": "Some of these results are doubtful; see the notes after them.", "values": {"host_band_gap_eV": 2.84, "stable_charges": [1, 0], "transition_levels": [{"charges": "+1/0", "above_valence_band_eV": 2.84, "below_conduction_band_eV": 0.0, "kind": "shallow donor"}]}, "structure": {"cell": {"a": 3.886, "c": 9.265}, "sites": [["Tb", "1a", 0, 0, 0], ["Bi", "2h", 0.5, 0.5, 0.2683], ["O", "4i", 0, 0.5, 0.1497], ["Br", "1b", 0, 0, 0.5]], "relaxed_in": "r²SCAN", "starting_structure": "a measured one from the Crystallography Open Database"}, "ground_state": {"method": "r²SCAN", "program": "our DFT code", "energy_above_hull_meV_per_atom": 0, "magnetic_order_without_4f_moments": "none"}, "notes_on_the_results": {"notes": ["VASP then ran DD-RSH-CAM on two of the defect's structures and on the perfect cell, with the atoms held. Those are the states that were stable in r²SCAN or might become so, and the hybrid hasn't tested any other charge. The valence-band top is the perfect cell's highest level, moved by r²SCAN's step from its k-point to the true top, and the gap of 2.8 eV is DD-RSH-CAM's by our DFT code. These values leave out spin–orbit coupling, which narrows the ground state's gap by 0.18 eV. The 4f electrons of Tb are held in the core, so any band edge, level or trapping that they would bring is left out. DD-RSH-CAM's share of exact exchange falls from 100% at short range to 19% at long range, which is the inverse of the crystal's electronic permittivity, and is half way between at 0.4 Å.", "As the Fermi level rises through the gap, the defect's charge goes from +1 to 0. (+1/0) is shallow: no deeper state of its electron was found, and a hydrogen-like model with a calculated band mass of 0.27 free-electron masses binds it by under 0.01 eV. No negative state was found to be stable in the gap.", "Counting from the valence-band top, the study from r²SCAN's energies, in HSE06's gap of 2.3 eV, has (+1/0) shallow, under 0.01 eV from the conduction-band bottom by a hydrogen-like model.", "At a charge of +1, its 8 nearest Bi (at first 3.49 Å away) move about 0.05 Å outwards, its 8 nearest O (at first 3.78 Å away) move by under 0.05 Å on average, and its 4 nearest Br (at first 3.89 Å away) move about 0.1 Å inwards.", "In DD-RSH-CAM some of the charge is in a band at a charge of 0, so that state is left out.", "These further numbers aren't settled. A state at a charge of 0 isn't counted, since some of the charge is in a band. If it is counted, then by DD-RSH-CAM's own states, at +1 and 0, (+1/0) lies 0.21 eV inside the conduction band. The energy of so spread an electron depends on the cell. At its one k-point, the perfect crystal's lowest empty level lies 0.80 eV above the conduction-band bottom, and the electron gains up to 0.32 eV by exchange with itself.", "A shallow level's depth isn't the hybrid's own, since the model takes its mass and permittivity from the study in r²SCAN. In our tests on nine oxides of Zn, Cd or main-group metals, DD-RSH-CAM's gap was always wider than the measured one, by 0.7 eV on average. So this gap may be too wide, and levels may lie nearer one edge or both than is given.", "The remaining notes are on the crystal's structure and ground state.", "The ground state's band edges weren't searched for again with spin–orbit coupling, so its gap with that may be too wide."]}, "run_times": {"this_property": ["Our DFT code, r²SCAN DFPT permittivity and Born charges with their ground state (8 atoms, 100 k-points, 400-point k-mesh for the field's response in a reduced basis, 1,176-point k-mesh for the sum of the electric susceptibility): 2.1 min on 4 vCPUs (AMD EPYC).", "Our DFT code, RPA@r²SCAN dielectric matrix at one q-point with its ground state (8 atoms, 4 k-points, 1,256 empty bands, 150 eV screening cutoff): 25 s on 16 vCPUs (Intel Xeon).", "Our DFT code, DD-RSH-CAM single point (8 atoms, 72 k-points): 39 s on 16 vCPUs (Intel Xeon).", "Our DFT code, DD-RSH-CAM's screened stand-in single point with band energies (8 atoms, 72 k-points, bands at 2 k-points): 68 s on 16 vCPUs (Intel Xeon).", "Our DFT code, r²SCAN single point, 2 runs (8 atoms): 11 s (72 k-points) and 13 s (256 k-points) on 4 vCPUs (Intel Xeon).", "Our DFT code, HSE06 single point with band energies (8 atoms, 72 k-points, bands at 2 k-points): 33 s on 16 vCPUs (Intel Xeon).", "Our DFT code, r²SCAN single point with band energies (8 atoms, 128 k-points, bands at 4 k-points): 14 s on 4 vCPUs (Intel Xeon).", "Our DFT code, r²SCAN DFPT Γ-point phonons, permittivity and Born charges with their ground state (8 atoms, 100 k-points, 400-point k-mesh for the field's response in a reduced basis, 1,176-point k-mesh for the sum of the electric susceptibility): 80 s on 16 vCPUs (AMD EPYC).", "pydefect, finite-size charge corrections, 5 runs: 2 s each on 4 vCPUs (AMD EPYC), summing to 10 s.", "Its runs, timed or not, include those on the perfect crystal, and the semilocal search for the defect's structures."]}}